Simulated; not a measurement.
{"formula": "Pr4Mg7Ge6", "space_group": "C2/m", "property": "electric field gradients and quadrupole couplings", "method": {"name": "r²SCAN", "program": "our DFT code", "known_error": "In our tests on 74 crystals, 83 quadrupole couplings of various elements lay typically 10% from the measured ones, and within 25% four times in five, though small ones can be far off."}, "notes": ["The gradients are for atoms at rest. Vzz is the tensor's principal value of largest size. A coupling is the size of eQVzz/h, for the isotope's tabulated quadrupole moment Q (Stone, IAEA, INDC(NDS)-0833, 2021). A site's number counts its element's sites in the structure's order.", "In our tests on five metals of lanthanides with 4f in the core, each relaxed in both codes, our DFT code's and VASP's gradients at atoms other than the lanthanide and Pt differed by up to a quarter, and small ones and their asymmetries by more.", "Any hyperfine field from the 4f moments of Pr is left out.", "The remaining notes are on the crystal's structure and ground state.", "Pr is calculated as trivalent, with its 4f electrons held in the core, so their moment and levels are left out. Its PAW file is pslibrary's, regenerated with an added f projector that was set by agreement with VASP."], "caution": "Some of these results are doubtful; see the notes after them.", "values": {"sites": {"Pr1": {"Vzz_1e21_V_per_m2": null}, "Pr2": {"Vzz_1e21_V_per_m2": null}, "Mg1": {"Vzz_1e21_V_per_m2": 1.45, "asymmetry": 0.26, "Vzz_axis": "at 81° to its shortest bond (to Ge)", "isotope": "25Mg", "quadrupole_coupling_size_MHz": 6.99, "highest_NQR_line_MHz": 2.07}, "Mg2": {"Vzz_1e21_V_per_m2": 1.57, "asymmetry": 0.66, "Vzz_axis": "at 90° to its shortest bond (to Ge)", "isotope": "25Mg", "quadrupole_coupling_size_MHz": 7.57, "highest_NQR_line_MHz": 2.12}, "Mg3": {"Vzz_1e21_V_per_m2": -0.32, "asymmetry": 0.56, "Vzz_axis": "along a (towards a neighbouring Ge)", "isotope": "25Mg", "quadrupole_coupling_size_MHz": 1.55, "highest_NQR_line_MHz": 0.442}, "Mg4": {"Vzz_1e21_V_per_m2": -1.25, "asymmetry": 0.84, "Vzz_axis": "towards a neighbouring Ge", "isotope": "25Mg", "quadrupole_coupling_size_MHz": 6.02, "highest_NQR_line_MHz": 1.64}, "Ge1": {"Vzz_1e21_V_per_m2": 5.17, "asymmetry": 0.88, "isotope": "73Ge", "quadrupole_coupling_size_MHz": 24.5, "highest_NQR_line_MHz": 3.82}, "Ge2": {"Vzz_1e21_V_per_m2": -5.07, "asymmetry": 0.85, "isotope": "73Ge", "quadrupole_coupling_size_MHz": 24.1, "highest_NQR_line_MHz": 3.76}, "Ge3": {"Vzz_1e21_V_per_m2": 4.82, "asymmetry": 0.19, "isotope": "73Ge", "quadrupole_coupling_size_MHz": 22.8, "highest_NQR_line_MHz": 3.79}}}, "structure": {"cell": {"a": 16.764, "b": 4.435, "c": 12.575, "beta": 122.41}, "sites": [["Pr", "4i", 0.1301, 0, 0.3408], ["Pr", "4i", 0.2332, 0, 0.1127], ["Mg", "2a", 0, 0, 0], ["Mg", "4i", 0.1889, 0, 0.6551], ["Mg", "4i", 0.4389, 0, 0.1042], ["Mg", "4i", 0.4605, 0, 0.3614], ["Ge", "4i", 0.1067, 0, 0.8103], ["Ge", "4i", 0.3516, 0, 0.4731], ["Ge", "4i", 0.3799, 0, 0.849]], "relaxed_in": "r²SCAN", "starting_structure": "a calculated one from the Materials Project"}, "ground_state": {"method": "r²SCAN", "program": "our DFT code", "energy_above_hull_meV_per_atom": 0, "magnetic_order_without_4f_moments": "none", "kind_of_order_is_decided_in_this_method": false}, "notes_on_the_results": {"notes": ["In 10²¹ V/m², Vzz comes out as −2.67 (asymmetry 0.77) at Pr1 and +6.35 (asymmetry 0.16) at Pr2. That isn't given as a value, since the 4f electrons are frozen as a round shell, which leaves out their own gradient.", "At Ge1, Ge2 and Ge3, a coarser mesh of k-points may change the gradient by up to a quarter, or by 0.04 × 10²¹ V/m² where it is small.", "Where the asymmetry is near 1, Vzz's sign and axis say little.", "The remaining notes are on the crystal's structure and ground state.", "The magnetic order is undecided, since the lowest states are too close to rank with confidence."]}, "run_times": {"this_property": ["Our DFT code, r²SCAN single point with electric field gradients, 2 runs (17 atoms): 18 s (240 k-points) and 35 s (480 k-points) on 16 vCPUs (AMD EPYC)."]}}